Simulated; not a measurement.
{"compound": "Mo(C5H8N2)(CO)5", "formula": "C10H8MoN2O5", "g_per_mol": 332.1, "ligands_with_charges_guessed_from_their_bond_lengths": {"C5H8N2": "Cn1[c-][n+](C)cc1, bound by 1 C in the start", "CO": "[C-]#[O+], bound by 1 C in the start"}, "crystal": "This packing is hypothetical. The start is the measured structure of Cr(C5H8N2)(CO)5 (at 173 K, Maxim Tafipolsky et al., 2002, doi:10.1021/ja011761k; COD 4114805), with its Cr replaced by Mo. A real crystal of the compound, if there is one, may pack or join in another way, which would probably make it less volatile. As it's used here, it's in Cc and is made of molecules, with 4 C10H8MoN2O5 in a primitive cell.", "method": "Plane-wave PAW DFT in VASP 6.6.1, at 520 eV, without spin–orbit coupling. rev-vdW-DF2 relaxed the crystal, with its cell and in its starting symmetry unless a mode at Γ proved clearly unstable, and the free molecule. r²SCAN-D4, r²SCAN+rVV10 and, in all but the dearest crystals, PBE0-D4 are single points on those structures. The compound is taken to stay this crystal and to evaporate whole: melting, other crystal forms, the loss of a ligand and decomposition weren't calculated, so a value doesn't show that it can be sublimed. Each molecule is in a cube that keeps it over 9 Å from its images, with a dipole correction. The crystal's k-mesh is 2×2×2 for its energies, in a primitive cell of 10.3×10.9×13.5 Å, and repeats over at least 10.5 Å for its relaxation. PBE0's exact exchange is cut off at 7 Å in both phases. No larger or smaller molecule was tried in the vapour. Every method shares rev-vdW-DF2's harmonic vibrations. The crystal has no thermal expansion or disorder, which overstates the entropy of sublimation and the pressure. The gas is ideal, with one conformer and any mirror image. Above its melting point the real pressure is the liquid's, which is lower. The vibrations come from finite differences, of 0.015 Å in the gas and 0.015 Å in the crystal, in a cell of 104 atoms at one k-point, with Phonopy and no dipole–dipole correction. Imaginary modes count as real, and none as under 8 cm⁻¹. By our own approximation, each group that can turn has a weak further spring, so that its entropy tends to a free rotor's and doesn't grow without limit.", "known_errors": ["In a check against measurements, rev-vdW-DF2 met our marks for enthalpies and temperatures, but missed our mark for changes between like compounds. They're mostly halides, carbonyls, cyclopentadienyls and β-diketonates, with no amide or alkoxide. Some vibrations, single points and gases' shapes were redone after its first scores.", "On 69 measured crystals the enthalpy's mean error was 13% in rev-vdW-DF2, 13% in r²SCAN-D4, 19% in r²SCAN+rVV10 and 11% in PBE0-D4, with biases of +8%, +3%, +17% and +3%. Part of that is the measurements', as two of one compound differ by 13% on average, in the 39 that have several. In rev-vdW-DF2 the change between 92 like pairs was off by 14 kJ/mol (81% of its mean size), with the right sign in 40 of the 53 changes of 10 kJ/mol or more.", "On 29, the kelvins at which a measured pressure is reached were off by 8%, 12%, 8% and 12%, in that order of methods, and the pressures by a mean 1.0, 1.6, 1.0 and 1.7 powers of ten. For the 16 metal-organics, hypothetical packings included, log10 of the calculated pressure over the measured one averaged +1.2, +1.9, +0.1 and +2.4, and 9 M(acac)3's entropies of sublimation were 12 to 20% too high, which r²SCAN+rVV10's high enthalpies offset.", "Hypothetical packings were off by 24% in 25 enthalpies and 15% in 6 temperatures, in rev-vdW-DF2. The worst temperature, ZrBr4's, was off by -44%.", "A second DFT program, our DFT code, repeated 44 early crystals' static energies on the same structures. It differed by a mean 1.5% in r²SCAN+rVV10, but was always lower in rev-vdW-DF2: by 4 to 7% for compounds with carbon, and by up to 18% for halides.", "In small crystals, 680 eV (six tested) or finer grids (five) moved the static energies by 0.6% at most. Another 3 Å on the least vacuum and the mesh's least repeat (eleven) moved them by up to 0.3%, or 2% in SbI3. A larger cell for the vibrations moved six crystals' entropies by up to 1.6%, and their lowest optical modes by up to 7%, but in 39 whose first cell had forces of over 0.04 eV/Å it moved the entropy by up to 6%, and in 17 of those a low mode by 10 to 58%. ", "For a random 30 early molecules of over 35 atoms, a longer search of the gas's shapes, from another seed, gained at most 0.6 kJ/mol (0.3% of the static energy). "], "spin": {"net_unpaired_electrons": "0", "about": "No other spin of the crystal's own molecule was calculated."}, "sublimation": [{"change": "Mo(C5H8N2)(CO)5, crystal → Mo(C5H8N2)(CO)5, gas", "static_energy_kJ_per_mol": {"rev-vdW-DF2": 111.0, "r²SCAN-D4": 106.9, "r²SCAN+rVV10": 120.5, "PBE0-D4": 104.0, "range": "16.5 kJ/mol, 15% of their mean size"}, "enthalpy_at_298_K_kJ_per_mol": {"rev-vdW-DF2": 105.5, "r²SCAN-D4": 101.4, "r²SCAN+rVV10": 115.1, "PBE0-D4": 98.6, "range": "16.5 kJ/mol, 16% of their mean size"}, "entropy_at_298_K_and_1_bar_J_per_mol_K": 245, "zero_point_change_kJ_per_mol": -5.0}], "vapour_pressure_over_the_crystal": {"°C": [25, 75, 125], "log10_Pa": {"r²SCAN-D4": [0.0, 2.5, 4.4], "r²SCAN+rVV10": [-2.4, 0.5, 2.6], "PBE0-D4": [0.5, 3.0, 4.8]}, "K_at_which_it_is_133_Pa_(1_Torr)": {"rev-vdW-DF2": 353, "r²SCAN-D4": 339, "r²SCAN+rVV10": 385, "PBE0-D4": 329, "range": "56 K, 16% of their mean size"}}, "parts_of_the_first_static_energy_kJ_per_mol": {"parting_the_rigid_molecules_in_rev-vdW-DF2": 114.1, "their_relaxing_in_the_gas_in_rev-vdW-DF2": -3.1, "the_D4_term_of_r²SCAN-D4": 59.6, "the_D4_term_of_PBE0-D4": 103.0}, "in_rev-vdW-DF2": {"mean_bonds_Å": {"relaxed_crystal": {"Mo–C": 2.074}, "gas": {"Mo–C": 2.075}}, "crystal": {"density_g_per_cm3": 1.799, "short_contacts_between_molecules_Å": {"O···H": 2.32, "O···C": 2.98, "C···H": 2.74, "Mo···C": 4.26}, "lowest_optical_modes_at_Γ_cm-1": "29 29 33 34 35 37 39 41 42 43 49 51", "space_group": "Cc", "hall_symbol": "C -2yc", "cell_Å_and_degrees": [19.217, 10.318, 13.503, 90.0, 113.684, 90.0], "fractional_sites": "Mo 0.9753 0.2027 0.3932; Mo 0.6867 0.7383 0.1390; O 0.8819 0.2474 0.1398; O 0.5943 0.5216 0.3516; O 0.5808 0.6672 0.6459; O 0.5813 0.9308 0.3717; O 0.8873 0.9377 0.3911; O 0.5215 0.6466 0.1073; O 0.7248 0.4385 0.1184; O 0.7269 0.7362 0.3937; O 0.6470 0.0332 0.1662; O 0.6095 0.7759 0.8824; N 0.8107 0.3169 0.3780; N 0.9004 0.4318 0.4919; N 0.8729 0.7411 0.2144; N 0.8241 0.9021 0.1081; C 0.9147 0.2288 0.2324; C 0.5502 0.5889 0.3659; C 0.5408 0.6825 0.5556; C 0.5412 0.8531 0.3835; C 0.9172 0.0364 0.3929; C 0.7760 0.4134 0.4134; C 0.8328 0.4858 0.4858; C 0.8884 0.3265 0.4252; C 0.7668 0.2175 0.3020; C 0.9742 0.4825 0.5629; C 0.5828 0.6811 0.1210; C 0.7126 0.5475 0.1266; C 0.7170 0.7315 0.3029; C 0.6620 0.9262 0.1547; C 0.6411 0.7604 0.9755; C 0.9328 0.8082 0.2066; C 0.9021 0.9102 0.1396; C 0.8044 0.7978 0.1543; C 0.8845 0.6252 0.2806; C 0.7721 0.9977 0.0364; H 0.7147 0.4234 0.3832; H 0.8311 0.5717 0.5309; H 0.7064 0.2395 0.2765; H 0.7786 0.1217 0.3405; H 0.7802 0.2167 0.2302; H 0.9674 0.5830 0.5842; H 0.5127 0.9800 0.5212; H 0.9995 0.4242 0.6372; H 0.9916 0.7794 0.2504; H 0.9288 0.9879 0.1132; H 0.9429 0.6266 0.3428; H 0.8764 0.5369 0.2312; H 0.8443 0.6239 0.3197; H 0.8029 0.0551 0.9989; H 0.7506 0.0638 0.0815; H 0.7236 0.9496 0.9733"}, "gas": {"Mo(C5H8N2)(CO)5": {"search": "The learned potential OrbMol-v2 relaxed 32 shaken starts, with any groups turned, and no other isomer tried. DFT relaxed the shape that it has in the crystal's start, and the potential's lowest. The second ended lower, by 0.6 kJ/mol.", "ligand_atoms_at_bonding_distance": "Mo has 6 C", "dipole_D": 8.33, "symmetry_within_0.3_Å": {"symmetry_number": 2, "is_chiral": true}, "lowest_modes_cm-1": "23 40 46 58 63 65 72 76 78 80 102 105", "structure_Å": "Mo -0.462 -0.241 -0.431; O 0.239 1.859 -2.747; O -2.633 -1.375 -2.454; O -1.501 -2.518 1.571; O 1.679 -2.240 -1.735; O -2.714 1.700 0.771; N 1.900 -0.130 1.870; N 1.439 1.873 1.243; C 0.019 1.122 -1.873; C -1.836 -0.959 -1.712; C -1.085 -1.679 0.879; C 0.917 -1.512 -1.243; C -1.880 1.009 0.346; C 2.721 0.712 2.601; C 2.432 1.978 2.202; C 1.086 0.567 1.012; C 1.892 -1.574 2.063; C 0.904 3.034 0.543; H 3.427 0.342 3.335; H 2.844 2.932 2.511; H 2.836 -1.867 2.539; H 1.804 -2.081 1.097; H 1.053 -1.877 2.705; H 1.113 3.929 1.141; H -0.179 2.930 0.418; H 1.371 3.142 -0.446"}}}, "run_times": ["r²SCAN single point on a molecule, to choose its spin, in VASP (26 atoms): 72 s on 16 vCPUs (AMD EPYC).", "rev-vdW-DF2 relaxation of a crystal and its cell in VASP (104 atoms): 2,373 s on 16 vCPUs (AMD EPYC).", "rev-vdW-DF2 force constants of a crystal by finite differences in VASP, 2 runs (104 atoms): 5,537 to 6,915 s each on 16 vCPUs (AMD EPYC).", "phonons and free energies from the force constants, in Phonopy (104 atoms): 5 s on 4 vCPUs (Intel Xeon).", "single points on a crystal, up to r²SCAN+rVV10, in VASP (104 atoms): 2,051 s on 16 vCPUs (Intel Xeon).", "single points on a crystal, up to PBE0, in VASP (104 atoms): 40,573 s on 32 vCPUs (AMD EPYC).", "rev-vdW-DF2 single point on a molecule in its crystal's shape, in VASP, 2 runs (26 atoms): 92 to 142 s each on 16 vCPUs (AMD EPYC).", "a search of a molecule's shapes, with the learned potential OrbMol-v2 (26 atoms): 78 s on 8 vCPUs (AMD EPYC).", "rev-vdW-DF2 relaxation of a molecule in VASP, 2 runs (26 atoms): 1,356 to 1,526 s each on 16 vCPUs (AMD EPYC).", "rev-vdW-DF2 force constants of a molecule by finite differences in VASP, 2 runs (26 atoms): 1,709 to 1,902 s each on 16 vCPUs (AMD EPYC, Intel Xeon).", "single points on a molecule, up to r²SCAN+rVV10, in VASP (26 atoms): 455 s on 16 vCPUs (AMD EPYC).", "single points on a molecule, up to PBE0, in VASP (26 atoms): 143 s on 16 vCPUs (AMD EPYC)."]}